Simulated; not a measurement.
{"formula": "Cs2La2US6", "space_group": "C2/m", "property": "band gap", "method": {"name": "HSE06, without phonons or spin–orbit coupling", "program": "dft", "known_error": "We have no test on such magnets, and in our tests on four magnetic dioxides of actinides HSE06 missed the measured gap by 0.3 eV on average."}, "notes": ["Whether the gap is direct is judged in the zone of the magnetic cell, which is twice as large as the crystal's primitive cell and folds its bands.", "Spin–orbit coupling, which is left out, splits a partly filled f shell, and may change this gap markedly.", "The remaining notes are on the crystal's structure and ground state.", "A partly filled 5f shell has several states in r²SCAN, and a calculation can end in one that is up to 0.1 eV per atom above the lowest, with another gap and another ranking of the magnetic orders.", "The ground state's moments on uranium are the spins alone, without the orbital moments that spin–orbit coupling brings. The real moments on uranium, and their order, may be quite different, or they may vanish.", "r²SCAN puts the filled 5f levels of uranium too high and the empty ones too low, so the real gap may be much wider than r²SCAN's.", "r²SCAN+rVV10 can choose the wrong magnetic order, or give one to a crystal that really has none."], "caution": "The crystal's structure or ground state is in some doubt; see the notes after the results.", "values": {"band_gap_eV": 2.72, "gap_type": "indirect, but nearly direct", "least_direct_gap_eV": 2.73, "band_gap_with_spin_orbit_eV": null}, "structure": {"cell": {"a": 7.316, "b": 12.611, "c": 8.482, "beta": 107}, "sites": [["Cs", "4g", 0, 0.1702, 0], ["La", "4h", 0, 0.3339, 0.5], ["U", "2c", 0, 0, 0.5], ["S", "4i", 0.2513, 0, 0.3194], ["S", "8j", 0.2186, 0.1597, 0.6808]], "relaxed_in": "r²SCAN+rVV10", "starting_structure": "a calculated one from the Alexandria database"}, "ground_state": {"method": "r²SCAN+rVV10", "program": "dft", "energy_above_hull_meV_per_atom": 32, "band_gap_eV": 0.89, "band_gap_with_spin_orbit_eV": 0.8, "magnetic_order": "antiferromagnetic"}, "notes_on_the_results": {"notes": ["HSE06 with spin–orbit coupling isn't set up here for magnets. The change that the coupling makes in r²SCAN+rVV10 would leave a gap of 2.62 eV, but what it does to this partly filled shell there needn't hold in HSE06.", "The remaining notes are on the crystal's structure and ground state.", "In its magnetic order, a distortion strains the crystal by up to 0.2%, which is averaged out in the structure that is given."]}, "run_times": {"this_property": ["HSE06 single point with band energies, 2 runs (22 atoms, 12 k-points, bands at 6 k-points, spin-polarised): 23 to 50 min each on 32 vCPUs (AMD EPYC).", "PBEsol+U single point, 2 runs (22 atoms, 4 k-points, spin-polarised): 17 s to 3.5 min each on 4 vCPUs (AMD EPYC).", "PBEsol+U search for the lowest filling of the orbitals (22 atoms, 4 k-points, spin-polarised, light settings): 4.0 min on 4 vCPUs (AMD EPYC).", "Together these used 39 vCPU-hours."]}}